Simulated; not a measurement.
{"formula": "La4Al2O9", "space_group": "P2_1/c", "property": "point defect", "of": {"defect": "Mg on Al's site", "site": ["Al", "4e", 0.1503, 0.1937, 0.6229]}, "method": {"name": "r²SCAN supercell at one k-point, searched from several starting structures in PBEsol, corrected for its size, and set against HSE06's band edges", "program": "VASP 6.6.1, with our DFT code for the band edges and the permittivity, and pydefect 0.10.1 for the correction", "known_error": "Twenty-four acceptors' levels were 0.26 eV from measured ones on average, and mostly too deep, and localised holes were up to 0.8 eV too deep; formation energies were 0.5 eV off for Schottky and Frenkel pairs, nearly all in halides, and a like calculation of neutral oxygen vacancies was 0.8 eV off."}, "notes": ["Charges from +1 to −1 were calculated, in a supercell of 120 atoms whose images lie 11.5 Å apart. There, at one mean-value k-point, away from Γ, VASP relaxed eleven defect structures with PBEsol, and then, with r²SCAN, the best at each charge that the defect held. A relaxation stops, often at its first step in the second functional, once it is predicted to gain under 4 meV more in the first or 8 meV in the second, and that gain is counted. One that runs out of steps may have up to 50 meV left. The size correction (after Kumagai and Oba) uses a static permittivity of 13.2 to 17.8 by axis. Of two sites it is on the one that is lowest at a charge of −1, by 0.04 eV in PBEsol. Its other charges were started only there, and on another site its levels may differ.", "The remaining notes are on the crystal's structure and ground state.", "The gap in r²SCAN is typically 20 to 30% too narrow, by our tests."], "caution": "Some of these results are doubtful; see the notes after them.", "values": {"host_band_gap_eV": 5.71, "stable_charges": [0, -1], "further_charges_may_be_stable": true, "transition_levels": [{"charges": "0/-1", "above_valence_band_eV": 1.2, "below_conduction_band_eV": 4.51, "kind": "hole localised at the defect"}], "formation_energy_with_fermi_level_at_valence_band_top_eV": {"+1": 1.7, "0": 1.64, "-1": 2.84}, "formation_energy_with_fermi_level_in_mid_gap_eV": -0.01, "growth_for_these_energies": {"favours_the_defect": "most", "chemical_potentials_from_elements_at_0_K_eV": {"Mg": -4.85, "Al": -7.23}, "in_equilibrium_with": ["the phases into which the crystal would decompose, in its place", "O₂ gas at 1000 K and 1 bar", "solid La₂O₃ from the Materials Project", "solid LaAlO₃ from the Materials Project", "solid MgO from the Materials Project"]}, "unpaired_electrons": {"0": 1, "-1": 0}, "capture_of_a_carrier": {"charge_before": 0, "captures": "electron", "zero_phonon_line_eV": 4.51, "relaxation_energy_eV": 1.33, "mean_phonon_energy_meV": 51, "huang_rhys_factor": 26.0, "classical_barrier_to_nonradiative_capture_eV": 1.91, "emission_peak_if_radiative_eV": 3.19, "emission_width_at_300_K_eV": 0.7}}, "structure": {"cell": {"a": 7.946, "b": 11.087, "c": 11.449, "beta": 109.82}, "sites": [["La", "4e", 0.0246, 0.0943, 0.2922], ["La", "4e", 0.1667, 0.6256, 0.5737], ["La", "4e", 0.3369, 0.1262, 0.9173], ["La", "4e", 0.4721, 0.5811, 0.188], ["Al", "4e", 0.1503, 0.1937, 0.6229], ["Al", "4e", 0.2721, 0.6957, 0.8689], ["O", "4e", 0.0633, 0.7392, 0.8778], ["O", "4e", 0.0703, 0.0079, 0.8981], ["O", "4e", 0.1374, 0.2284, 0.4708], ["O", "4e", 0.2029, 0.0445, 0.6748], ["O", "4e", 0.2694, 0.7172, 0.2388], ["O", "4e", 0.281, 0.2156, 0.2471], ["O", "4e", 0.279, 0.5443, 0.8268], ["O", "4e", 0.4146, 0.7336, 0.0172], ["O", "4e", 0.4252, 0, 0.1064]], "relaxed_in": "r²SCAN", "starting_structure": "a calculated one from the Materials Project"}, "ground_state": {"method": "r²SCAN", "program": "our DFT code", "energy_above_hull_meV_per_atom": 12, "magnetic_order": "none"}, "notes_on_the_results": {"notes": ["Aligned by the mean electrostatic potential, HSE06's valence-band top lies 0.71 eV below r²SCAN's, and its conduction-band bottom 0.25 eV above r²SCAN's, whose gap is 4.76 eV with the supercell's settings. Unless it is said below, a deep level stays put while those edges move, so its depth changes by that edge's shift.", "At the level (0/−1) the hole is localised on a single O (one with 3 La and 1 Mg neighbours). Its energy is taken from the orbital that it empties, in the distorted cell with that orbital filled, since r²SCAN would spread it out, and moves with the valence-band top from r²SCAN to HSE06. It isn't known whether the defect can turn positive, since no starting structure put a second hole into the first one's distortion.", "At a charge of −1, it has 4 O at 1.93 Å, where Al had 4 O at 1.76 Å. At a charge of 0 the defect has the localised hole. 66% of its orbital is on one O, with 16% on another O nearby. The first O's bond to Mg, of 1.93 Å, lengthens by 0.02 Å, and its 3 bonds to La, of 2.30 to 2.50 Å, lengthen by between 0.09 and 0.19 Å.", "At a charge of +1 it or the atoms near it can rearrange, but the best such structure that was found misses being stable by 0.06 eV where it comes nearest: it has 4 O at 1.85 to 1.97 Å, where Al had 4 O at 1.76 Å, and lies 0.3 Å off the site, and one O atom has moved 1.2 Å off its site, and two O have formed a bond of 1.54 Å.", "These energies put the crystal 12 meV per atom above its competing phases of other formulas, which is within the functional's error, so it is taken as level with them, which narrows the chemical potentials' range or fixes them.", "At a charge of 0 the defect can capture an electron from the conduction-band bottom, which frees 4.51 eV. The atoms then move, by 3.6 amu^½ Å in mass-weighted distance, and give 1.33 eV to phonons, so the emission peaks at 3.19 eV. Of that relaxation, 0.33 eV is the correction for the cell's size, mostly for the ions' polarisation beyond it. The motion and its forces are only those within the cell. By the forces that set off that motion, the phonons' mean energy is 51 meV, and so the Huang–Rhys factor is 26. That makes the band 0.61 eV wide at half its height in the cold, and 0.70 eV at 300 K. The two states' parabolas cross 1.9 eV up, which is the classical barrier to capture without light. Any error in HSE06's gap passes into these energies. Stiff modes rule the phonons' mean energy, so the Huang–Rhys factor is a lower bound. In our tests in GaN, this method's emission peaks were 0.15 to 0.9 eV too low.", "Much of the conduction-band bottom lies on La, whose 4f levels r²SCAN misplaces, so the defect's levels are less sure than usual.", "By this method a hole also traps itself in the perfect crystal, by 0.65 eV, so no more than the rest of its depth binds it to the defect.", "O₂ is taken as no richer than at 1000 K and 1 bar, and all else is at 0 K. With the Fermi level less than 2.87 eV below the conduction-band bottom its energy is below zero, so it would form until it had pushed the Fermi level back.", "Only the nearest neighbours are listed, so longer bonds may be left out. HSE06 often makes so wide a gap too narrow, by a few tenths of an eV or, in the widest, by over 2 eV, so levels may lie further from one edge or both than is given, and one just inside the true gap may be missed. The edges' error also passes into the formation energies of charged states, and of those with a shallow or localised carrier."]}, "run_times": {"this_property": ["Our DFT code, r²SCAN single point (60 atoms, 12 k-points): 15 s on 16 vCPUs (AMD EPYC).", "Our DFT code, HSE06 single point with band energies (60 atoms, 6 k-points, bands at 1 k-point): 7.9 min on 32 vCPUs (AMD EPYC).", "Our DFT code, r²SCAN single point with band energies (60 atoms, 24 k-points, bands at 4 k-points): 22 s on 16 vCPUs (AMD EPYC).", "Our DFT code, r²SCAN DFPT Γ-point phonons, permittivity and Born charges with their ground state (60 atoms, 12 k-points, further k-points of its own for the field's response): 6.8 min on 16 vCPUs (AMD EPYC).", "pydefect, finite-size charge corrections, 19 runs: 2 to 8 s each on 4 vCPUs, summing to 64 s.", "Its runs, timed or not, include those on the perfect crystal, and any on an element, but not those behind its hull of competing phases."]}}